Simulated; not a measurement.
{"formula": "Sr2Ag3Sn2", "space_group": "C2/m", "property": "optical response and colour of a metal", "method": {"name": "r²SCAN", "program": "dft", "known_error": "In our tests on 21 metals, its reflectance near 633 nm missed the measured one by 4 percentage points in the median, but by 19 to 28 in copper, TiN and AuAl₂, and in an earlier test by 38 in VN."}, "notes": ["The spectrum is that of independent particles, without local fields or spin–orbit coupling. The free electrons' damping isn't calculated, but taken as 0.1 eV. The transitions between bands are smeared by 0.1 eV, and their lifetimes, which would smooth peaks and dips, are left out.", "A reflectance is a flat surface's at normal incidence, and the colour is that of its mirror reflection in daylight. They and ε are means over polarisations. The film is free-standing and has that mean ε, and the sunlight is AM1.5G. The sphere is far smaller than the wavelength, and a value for a range is a mean over photon energy.", "r²SCAN puts the filled d bands of Ag too high, so any transitions from them begin too low, in a true metal by some tenths of an eV.", "The lowest plasmon is taken as the first energy at which ε₁ rises through zero with an ε₂ under 2, or under 5 if that zero is sharp. The strongest peak of energy loss can lie far higher. Over 8 eV ε₁ often grazes zero, so the plasmon can be many eV wide, and another zero could have counted. Its energy hasn't been tested against measurement."], "structure": {"cell": {"a": 11.717, "b": 4.717, "c": 7.338, "beta": 115.08}, "sites": [["Sr", "4i", 0.3507, 0, 0.2481], ["Ag", "2a", 0, 0, 0], ["Ag", "4i", 0.0918, 0, 0.4202], ["Sn", "4i", 0.3637, 0, 0.7749]], "relaxed_in": "r²SCAN", "starting_structure": "a calculated one from the Alexandria database"}, "values": {"unscreened_plasma_energy_of_free_electrons_eV": 3.7, "least_unscreened_plasma_energy_over_polarisations_eV": 2.39, "polarisation_of_plasmon_and_onset": "in the direction in which the crystal conducts best", "lowest_plasmon_eV": 11.04, "interband_onset_eV": null, "reflectance_percent": {"450 nm": 53, "550 nm": 58, "633 nm": 57, "650 nm": 57}, "permittivity_at_633_nm": {"ε1": -4.1, "ε2": 18}, "interband_ε2": {"0.5 eV": 32, "0.75 eV": 19, "1 eV": 22, "1.25 eV": 27, "1.5 eV": 25, "2 eV": 17, "3 eV": 8.1, "5 eV": 5.3}, "plasmonic_quality_−ε1/ε2_at_633_nm": 0.23, "colour_CIELAB": {"L*": 81, "a*": -2, "b*": 5, "C*": 5}, "sunlight_absorbed_by_an_opaque_piece_percent": 44, "daylight_through_a_10_nm_film_percent": 29, "width_of_hyperbolic_range_eV": 0.0, "absorption_of_a_small_sphere_in_water_um2_per_um3": {"400 to 700 nm": 20, "700 to 1350 nm": 5.3}, "mean_interband_ε2_from_800_to_2500_nm": 24}, "ground_state": {"method": "r²SCAN", "program": "dft", "energy_above_hull_meV_per_atom": 89, "magnetic_order": "none"}, "notes_on_the_results": {"notes": ["The free electrons' plasma energy is 3.70 eV (4.5 along b, 3.9 at 56° from a and 2.4 at 31° from c). The plasmon is given for light polarised in the direction in which the crystal conducts best. That polarisation's ε₁ first rises through zero at 1.07 eV, but with an ε₂ of 16 that is too damped to count as a plasmon. The lowest zero that is sharp, or has little loss, is the plasmon at 11.04 eV.", "Up to 8 eV, the mean ε₂ of the transitions between bands has a local peak of 28 at 1.3 eV. For light polarised in the direction in which the crystal conducts best, the ε₂ of the transitions between bands is already over 1 at 0.3 eV, the lowest energy that is looked at, so no onset is given. A clear window, in which it stays under 1 just above the plasmon, is looked for only where the plasmon lies under 5 eV.", "At 633 nm, by axis, ε is −16 + 18i at 55° from c, −0.64 + 19i along b and 4.6 + 16i at 30° from a. Depending on the polarisation, the reflectance runs from 46 to 72%, a contrast of 26 points.", "The absorption of a small sphere of it in water has no strong, clear peak between 0.5 and 5 eV, but rises to 88 μm² per μm³ by 5 eV. The sphere's plasmon needs ε₁ near −3.5 and a small ε₂.", "From 1.20 eV to 5.03 eV, ε₁ is negative for one polarisation and positive for another, and that is the widest of several such stretches. But to count as hyperbolic it has to be larger in size than ε₂ in both, and no such range is 0.05 eV wide. Within that stretch it comes nearest at 1.72 eV, where ε is −19 + 30i at 56° from c and 6.7 + 15i at 31° from a."]}, "run_times": {"this_property": ["r²SCAN single point with independent-particle optics (7 atoms, 360 k-points, 114 bands, k·p interpolation between the k-points): 2.0 min on 4 vCPUs (AMD EPYC)."]}}